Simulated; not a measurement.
{"formula": "Cs4Pb9", "space_group": "P2_1/c", "property": "orbital make-up of the electronic states", "method": {"name": "r²SCAN, with Löwdin's projections of the states", "program": "our DFT code", "known_error": "In our tests on 61 crystals, our DFT code and VASP agreed within 0.05 eV on a centre and 1 point on a share nine times in ten, but another choice of orbitals often changes a share by 10 to 60% of itself, and typically moves a centre by 0.1 eV, or by 0.3 for an early metal's d and 0.7 for a metal's p."}, "notes": ["Our DFT code projects the states on free atoms' orbitals, made orthogonal by Löwdin's method, and our own script averages over energy, so counts and shares are approximate.", "A shell's centre is the mean energy of the middle 80% of its filled states, over all its element's atoms, and its marks are the means around their 10% and 90% points. Its count includes its share of the bonds, so a formally empty shell has one too.", "Energies are from the valence-band top, and states are counted down to −17 eV. A shell may have gaps between its marks, so its centre is a mean and needn't be a level. Weight in a distant band can pull a mark far out, and the centre too.", "The shares of the highest filled and the lowest empty state are means over any states that are degenerate with them. Those within 0.3 eV can differ, since a flatter band nearby can outweigh that state.", "The rest of the states lies in shells that aren't named, such as most elements' outer s, or in no orbital, as between the atoms. At the lowest empty state it is so large that the named shells are a poor description. Most metals' empty p shells aren't projected on, so their neighbours' counts and shares take in part of that weight.", "The empty d shell of Cs isn't projected on, so the other atoms' shares take in part of that weight.", "These states are calculated without spin–orbit coupling, which would split Cs 5p and Pb 6p.", "The remaining notes are on the crystal's structure and ground state.", "With spin–orbit coupling a gap in r²SCAN is usually too narrow, so it needn't be nearer the real one than the gap without."], "caution": "The crystal's structure or ground state is in some doubt; see the notes after the results.", "structure": {"cell": {"a": 10.199, "b": 15.2, "c": 17.562, "beta": 115.15}, "sites": [["Cs", "4e", 0.1363, 0.2331, 0.1193], ["Cs", "4e", 0.2343, 0.573, 0.3405], ["Cs", "4e", 0.2802, 0.55, 0.0186], ["Cs", "4e", 0.3008, 0.229, 0.9058], ["Pb", "4e", 0.0392, 0.5778, 0.5977], ["Pb", "4e", 0.1016, 0.6563, 0.776], ["Pb", "4e", 0.1031, 0.7174, 0.1351], ["Pb", "4e", 0.2917, 0.6845, 0.5608], ["Pb", "4e", 0.2954, 0.0066, 0.2772], ["Pb", "4e", 0.3177, 0.0136, 0.1034], ["Pb", "4e", 0.4383, 0.6729, 0.8704], ["Pb", "4e", 0.4439, 0.7051, 0.2269], ["Pb", "4e", 0.4493, 0.0977, 0.7563]], "relaxed_in": "r²SCAN", "starting_structure": "a measured one from the Crystallography Open Database"}, "values": {"filled_shells": {"Cs 5p": {"electrons_per_atom": 6.0, "centre_eV": -10.02, "lower_mark_eV": -10.2, "upper_mark_eV": -9.7}, "Pb 6s": {"electrons_per_atom": 1.7, "centre_eV": -7.81, "lower_mark_eV": -10.3, "upper_mark_eV": -5.0}, "Pb 6p": {"electrons_per_atom": 2.5, "centre_eV": -1.67, "lower_mark_eV": -7.2, "upper_mark_eV": -0.4}}, "shares_within_0.3_eV_of_the_valence_band_top_percent": {"Pb 6p": 88, "Pb 6s": 6, "the rest": 6}, "shares_within_0.3_eV_of_the_conduction_band_bottom_percent": {"Pb 6p": 58, "Pb 6s": 10, "the rest": 32}, "shares_of_the_highest_filled_state_percent": {"Pb 6p": 90, "Pb 6s": 5, "the rest": 5}, "shares_of_the_lowest_empty_state_percent": {"Pb 6p": 50, "Pb 6s": 9, "the rest": 41}}, "ground_state": {"method": "r²SCAN", "program": "our DFT code", "energy_above_hull_meV_per_atom": 0, "magnetic_order": "none"}, "notes_on_the_results": {"notes": ["The highest energy at which Cs 5p holds most of the states is −9.78 eV, and the next band begins 0.55 eV above that.", "The remaining notes are on the crystal's structure and ground state.", "Its volume ends 6% larger than in the measured structure from which it began, which is beyond the usual error.", "The ground state's band edges weren't searched for again with spin–orbit coupling, so its gap with that may be too wide.", "Spin–orbit coupling narrows the gap in r²SCAN little, if at all. In our tests on such compounds of Pb, Bi or Po, that gap was typically 20 to 30% narrower than HSE06's, which may itself be too wide."]}, "run_times": {"this_property": ["Our DFT code, r²SCAN single point with density of states (52 atoms, 3×3×3 k-mesh, 96-point k-mesh for the density of states): 8.8 min on 16 vCPUs (AMD EPYC)."]}}